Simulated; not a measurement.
{"defect": "interstitial O", "place": "0.1 Å into the monolayer MoS₂ from interface 1, monolayer MoS₂ under amorphous HfO₂", "stack": "amorphous HfO₂ on monolayer MoS₂", "series": ["interstitial O in a stack of amorphous HfO₂ on monolayer MoS₂, by its depth at interface 1, monolayer MoS₂ under amorphous HfO₂"], "model": "The clean cell has 198 atoms and is 12.7 × 11.0 Å in the plane. It repeats 6 Å of monolayer MoS₂ and 13 Å of amorphous HfO₂, with no vacuum. The periodic stack alternates unstrained monolayer MoS₂ with amorphous HfO₂, whose outermost O atoms are 11 Å apart, across van der Waals gaps. One S atom has a weak bond of 2.9 Å to an exposed Hf. The oxide's faces have 2.9 hydroxyl groups per nm². The oxide was melted and quenched alone, between flat walls, on the learned potential NEP89, and then annealed on the learned potential PET-MAD, while a restraint kept the film from polarising along the normal. This one was chosen from 8 that r²SCAN+rVV10 relaxed, by their energies, gaps, built-in fields and odd coordinations. r²SCAN+rVV10 aged it by keeping whichever of 252 local disturbances lowered it without ordering the glass further, and relaxed its atoms and its period. It is one model of many possible local structures.", "method": "Plane-wave PAW DFT in our DFT code, with waves that fade out about a cutoff of 510 eV and end at 561, the one k-point (¼, ¼, ¼) and 0.01 eV of Gaussian smearing. The meta-GGA r²SCAN and the screened hybrid HSE06 each relaxed all the atoms, at a fixed lattice. In this stack r²SCAN has rVV10 and HSE06 has D3(BJ), and the others have no dispersion. In the model that corrects for periodic images, the sheet has its bulk crystal's permittivities over one layer's spacing, and a further 0.6 Å of vacuum, with smoothed edges, parts it from the insulator on each side. That width was fitted to the far atoms' potentials in 58 charged states of such stacks with glasses, and in five with h-BN. The learned potential PET-MAD, which knows no charge, relaxed 74 starts near this site and proposed 24 forms. Rough neutral single points, and then the relaxed states' orbitals, suggested which charges could be stable with the Fermi level between about -0.3 and 2.4 eV on HSE06's scale below. No charge past ±4 was tried, nor past ±2 in a cell that differs from the clean one only by an O atom or an added H. r²SCAN relaxed the likeliest forms, and some that were built by rule, with the charge +2, +1, 0, −1 or −2. In each charge that it held, it also relaxed any new form among the lowest two that another learned potential found from those forms and 32 or more distortions. That search had two rounds, whose starts and forms are counted together, repeats included. The second had more and other distortions, and handed up to twice as many forms to r²SCAN. HSE06 relaxed the lowest of them and further starts, with the charge +1, 0, −1 or −2. Each charge's lowest state was then solved again, in every functional, with a free spin and a search for lower electronic states. A charge counts only if it stays at the defect. Its periodic images are removed by this study's own solution of Komsa and Pasquarello's model, with a Gaussian charge and a fitted dipole between layers of calculated permittivity, lined up at the far atoms. As a check, HSE06 relaxed each state again in a cell of twice the area, without that search. A layer's band edges are calculated apart, in the same functional on a k-mesh, and lined up by the potential at its inner atoms. They are the bulk material's, and lack a thin layer's confinement, though a monolayer's are those of the lone sheet. A crystal's have r²SCAN's shift from spin–orbit coupling, which nothing else has, and a glass's lie in the tails of its bands. No energy has vibrations or temperature.", "known_errors": "Against 10 measured levels of dangling bonds at Si and SiC under SiO₂, HSE06 was 0.58 eV off on average (28% of the gap). That failed our check, as it did no better between like cases than predicting no change. On Si its +1/0 levels were on average 0.31 eV too low (28%), and its 0/−1 levels 0.13 eV too high (12%). On SiC those of a C adatom over a second-layer C, which may not be the measured centre, were 2.01 eV too high (62%). Against 46 measured levels of main-group defects in bulk crystals, placed in the middle of such stacks' channels, HSE06 gave a value for 43, and was 0.13 eV off on average (7% of the gap). That missed our marks, but beat predicting no change between like cases. Against 24 measured levels of transition metals placed likewise, HSE06 was 0.18 eV off on average (13% of the gap). That passed our check. Against 9 measured levels in insulators, which are less surely assigned, HSE06 gave a value for 7, and was 0.54 eV off on average (8% of the insulator's calculated gap), mostly too low. That missed our marks, but beat predicting no change between like cases. Against 36 measured valence offsets at insulators, HSE06 was 0.73 eV off on average (36% of their size), mostly too low. That missed our marks, but beat predicting no change between like cases. HSE06's isotropic hyperfine couplings were a median of 22% from 9 measured ones. That missed our marks, but beat predicting no change between like cases. A 4×4 k-mesh moved r²SCAN's formation energies of seven defects by up to 0.03 eV (about 1%) in a stack on Si that is 12 Å wide, and a Si vacancy's by 0.18 eV (about 5%) in one of 11 Å. The search for forms had one round unless the method says two, and it can miss a lower one, above all in a glass. After one round, a harder search put some charge over 0.1 eV lower in r²SCAN in 18 of 70 random defects, by 0.55 eV on average (19% of those formation energies) and up to 1.3. After two, a third round did so in 8 of 50 others, by 0.47 eV on average (23% of those formation energies) and up to 1.0. A state with fewer than two unpaired electrons had our DFT code's light search for lower electronic states, and its standard one lowered none of 180 such states. In 139 defects, VASP's r²SCAN levels on the same structures differed by 0.02 eV on average (0.8% of the first layer's HSE06 gap).", "notes": ["In HSE06's charge −2 one of the stack's own H atoms has left its bond (O155–H191), which makes another defect. Its energy and levels include that reaction."], "conventions": "Edges, levels and orbitals count from each functional's own valence edge of monolayer MoS₂, where that layer comes nearest to the defect. A formation energy has the Fermi level there, and exchanges atoms with O₂ molecules. Atoms keep their numbers in the clean stack. The near atoms' places count from the defect's centre, with z across the layers. Each is at its periodic image nearest that, so a bond may cross the cell's edge. An IAO charge is an atom's charge in our DFT code's intrinsic atomic orbitals. A distortion leaves out any shift of the whole sheet against the film.", "band_edges_eV": {"HSE06": {"monolayer MoS₂": {"valence": 0.0, "conduction": 2.12}, "amorphous HfO₂": {"valence": -0.82, "conduction": 4.74}}, "HISS": {"monolayer MoS₂": {"valence": 0.0, "conduction": 2.14}, "amorphous HfO₂": {"valence": -1.25, "conduction": 5.1}}, "TASK": {"monolayer MoS₂": {"valence": 0.0, "conduction": 1.76}, "amorphous HfO₂": {"valence": -0.36, "conduction": 4.96}}, "r²SCAN": {"monolayer MoS₂": {"valence": 0.0, "conduction": 1.73}, "amorphous HfO₂": {"valence": -0.41, "conduction": 4.0}}}, "lowest held charges as the Fermi level rises through the gap of monolayer MoS₂": {"HSE06": ["0", "−2"], "HISS": ["0", "−2"], "TASK": ["0", "−2"], "r²SCAN": ["0", "−2"]}, "charge_transition_levels": [{"charges": "0/−1", "eV": {"HSE06": 2.02, "TASK": 1.96, "r²SCAN": 1.71}, "against monolayer MoS₂": {"in the gap": ["HSE06", "r²SCAN"], "over the conduction edge": ["TASK"]}, "in_HSE06": {"both_charges_can_be_the_lowest": false, "mass_weighted_distortion_angstrom_root_u": 3.6, "note": "The two charges differ in their bonds, so the distortion and any relaxation energy include that rebonding, which may have a barrier.", "from the edges of monolayer MoS₂, eV": {"over_valence": 2.02, "under_conduction": 0.1}, "from the edges of amorphous HfO₂, eV": {"over_valence": 2.84, "under_conduction": 2.71}, "at the fixed atoms of charge −1": {"vertical_level_eV": 1.6, "relaxation_energy_eV": 0.43}, "eV in a cell of twice the area": 2.07}}, {"charges": "0/−2", "eV": {"HSE06": 1.61, "HISS": 1.71, "TASK": 1.51, "r²SCAN": 1.21}, "against monolayer MoS₂": {"in the gap": ["HSE06", "HISS", "TASK", "r²SCAN"]}, "in_HSE06": {"both_charges_can_be_the_lowest": true, "note": "The two charges differ in their bonds, so the distortion and any relaxation energy include that rebonding, which may have a barrier.", "from the edges of monolayer MoS₂, eV": {"over_valence": 1.61, "under_conduction": 0.51}, "from the edges of amorphous HfO₂, eV": {"over_valence": 2.43, "under_conduction": 3.13}, "eV in a cell of twice the area": 1.6}}, {"charges": "−1/−2", "eV": {"HSE06": 1.2, "TASK": 1.06, "r²SCAN": 0.71}, "against monolayer MoS₂": {"in the gap": ["HSE06", "TASK", "r²SCAN"]}, "in_HSE06": {"both_charges_can_be_the_lowest": false, "note": "The two charges differ in their bonds, so the distortion and any relaxation energy include that rebonding, which may have a barrier.", "from the edges of monolayer MoS₂, eV": {"over_valence": 1.2, "under_conduction": 0.92}, "from the edges of amorphous HfO₂, eV": {"over_valence": 2.01, "under_conduction": 3.54}, "eV in a cell of twice the area": 1.14}}], "U = E(q+1) + E(q−1) − 2E(q), in eV, by q": {"−1": {"HSE06": -0.83, "TASK": -0.89, "r²SCAN": -1.01}}, "charge_states": [{"charge": "0", "formation_energy_eV": {"HSE06": -0.83, "HISS": -0.65, "r²SCAN": -0.93}, "in_HSE06": {"net_spin_moment_mu_B": 0, "atoms": [{"atom": "O199", "bonds_angstrom": {"S18": 1.495}, "iao_charge": -0.87}], "new_bonds_angstrom": {"S18–O199": 1.49}, "largest_move_of_a_host_atom_angstrom": {"within 5 Å": 1.22, "beyond": 0.26}, "included_correction_for_periodic_images_eV": 0.0, "near_atoms_angstrom": {"O199": [0.0, 0.0, 0.0], "S18": [0.04, -0.02, -1.49], "H192": [1.06, -1.41, 0.91], "H191": [1.81, 1.84, 1.11], "Hf53": [-0.78, 1.03, 2.53], "O137": [1.9, -1.72, 1.26], "O155": [1.77, 1.28, 1.9], "O124": [-2.22, -0.45, 2.22], "O157": [0.15, -0.87, 3.13], "S7": [-3.1, -0.04, -1.41], "S21": [-1.51, 2.73, -1.43], "Mo17": [-1.54, -0.96, -2.96], "S39": [-1.5, -2.79, -1.42], "Mo32": [0.08, 1.83, -2.96], "S33": [1.67, 2.74, -1.4], "Mo29": [1.69, -0.96, -2.93], "S30": [3.27, -0.04, -1.39]}}, "change of HSE06's formation energy in a cell of twice the area, eV": 0.01, "higher_forms_without_the_electronic_search": {"HSE06": [{"eV_higher": 0.23, "net_spin_moment_mu_B": 0, "new_bonds_angstrom": {"S10–O199": 1.47, "Hf52–O143": 2.37, "Hf58–O159": 2.55, "Hf77–O199": 2.24}}], "r²SCAN": [{"eV_higher": 0.19, "net_spin_moment_mu_B": 0, "new_bonds_angstrom": {"S10–O199": 1.48, "Hf58–O159": 2.54, "Hf77–O199": 2.23}}, {"eV_higher": 0.27, "net_spin_moment_mu_B": 0, "new_bonds_angstrom": {"S21–O199": 1.51, "Hf53–O199": 2.44}}, {"eV_higher": 0.54, "net_spin_moment_mu_B": 0, "new_bonds_angstrom": {"S7–O199": 1.48}}, {"eV_higher": 1.67, "net_spin_moment_mu_B": 0, "new_bonds_angstrom": {"Hf69–O95": 2.62, "Hf69–O199": 2.23, "Hf77–O199": 2.28, "O160–O199": 1.47}}, {"eV_higher": 1.73, "net_spin_moment_mu_B": 0, "new_bonds_angstrom": {"Hf77–O199": 2.02, "O183–O199": 1.48}}, {"eV_higher": 1.82, "net_spin_moment_mu_B": 0, "new_bonds_angstrom": {"S10–O199": 1.57, "Mo20–O199": 2.19, "Hf58–O159": 2.55}}, {"eV_higher": 1.93, "net_spin_moment_mu_B": 0, "new_bonds_angstrom": {"Hf53–O199": 2.21, "Hf58–O159": 2.53, "Hf77–O199": 2.15, "O183–O199": 1.5}}]}}, {"charge": "−1", "formation_energy_eV": {"HSE06": 1.2, "r²SCAN": 0.78}, "in_HSE06": {"net_spin_moment_mu_B": 1, "atoms": [{"atom": "O199", "bonds_angstrom": {"S18": 1.507, "Hf53": 2.484}, "bond_angles_degrees": [167.1], "iao_charge": -0.86}, {"atom": "Mo29", "bonds_angstrom": {"S18": 2.355, "S19": 2.377, "S46": 2.402, "S31": 2.412, "S30": 2.417, "S47": 2.425}, "iao_charge": 0.33, "iao_charge_in_the_clean_stack": 0.4}], "new_bonds_angstrom": {"S18–O199": 1.51, "Hf53–O199": 2.48}, "largest_move_of_a_host_atom_angstrom": {"within 5 Å": 0.49, "beyond": 0.38}, "hirshfeld_spins": {"Mo29": 0.45, "Mo48": 0.18, "Mo1": 0.09}, "hyperfine_couplings_MHz": [{"atom": "S18", "isotope": "S-33", "isotropic": 95.3, "principal_values": [92.5, 96.4, 97.1]}, {"atom": "Mo29", "isotope": "Mo-95", "isotropic": 18.7, "principal_values": [-11.2, 32.1, 35.1]}, {"atom": "O199", "isotope": "O-17", "isotropic": -18.5, "principal_values": [-29.0, -14.0, -12.5]}, {"atom": "Mo48", "isotope": "Mo-95", "isotropic": 7.1, "principal_values": [-3.9, 6.9, 18.4]}], "localised_orbitals": [{"eV": 1.59, "spin": "up", "filling": 1.0, "share_on_the_near_atoms": 0.36, "largest_shares": {"Mo29": 0.25, "Mo48": 0.14, "Mo1": 0.11, "S18": 0.04}}], "included_correction_for_periodic_images_eV": 0.02, "near_atoms_angstrom": {"O199": [-0.2, 0.29, 0.12], "S18": [-0.05, 0.13, -1.37], "Hf53": [-0.75, 0.99, 2.44], "H191": [1.81, 1.81, 1.1], "O155": [1.79, 1.27, 1.9], "O137": [1.9, -1.81, 1.32], "H192": [1.64, -2.39, 0.6], "O124": [-2.2, -0.49, 2.21], "O157": [0.16, -0.92, 3.15], "Mo29": [1.51, -0.79, -2.87], "S39": [-1.54, -2.71, -1.42], "Mo17": [-1.57, -0.84, -2.94], "S7": [-3.15, 0.06, -1.41], "Mo32": [0.02, 1.91, -2.94], "S30": [3.23, 0.0, -1.37], "S46": [1.66, -2.74, -1.48], "S33": [1.62, 2.82, -1.39], "S21": [-1.57, 2.84, -1.43], "S19": [0.0, 0.08, -4.49], "S47": [1.65, -2.63, -4.45], "S31": [3.19, 0.03, -4.39]}}, "change of HSE06's formation energy in a cell of twice the area, eV": 0.06, "higher_forms_without_the_electronic_search": {"r²SCAN": [{"eV_higher": 0.35, "net_spin_moment_mu_B": 1, "new_bonds_angstrom": {"S10–O199": 1.5, "Hf58–O159": 2.55, "Hf77–O199": 2.15}}]}}, {"charge": "−2", "formation_energy_eV": {"HSE06": 2.39, "HISS": 2.76, "r²SCAN": 1.48}, "in_HSE06": {"net_spin_moment_mu_B": 0, "atoms": [{"atom": "O199", "bonds_angstrom": {"H191": 0.983, "Hf53": 1.951}, "bond_angles_degrees": [107.1], "iao_charge": -0.83}, {"atom": "Hf53", "bonds_angstrom": {"O199": 1.951, "O183": 1.969, "O124": 2.049, "O110": 2.11, "O120": 2.225, "O157": 2.496}, "iao_charge": 1.57, "iao_charge_in_the_clean_stack": 1.6}, {"atom": "O155", "bonds_angstrom": {"Hf59": 1.99, "Hf70": 1.995}, "bond_angles_degrees": [137.1], "iao_charge": -0.79, "iao_charge_in_the_clean_stack": -0.85}, {"atom": "H191", "bonds_angstrom": {"O199": 0.983}, "iao_charge": 0.36, "iao_charge_in_the_clean_stack": 0.37}], "new_bonds_angstrom": {"Hf53–O199": 1.95, "H191–O199": 0.98}, "broken_bonds_angstrom": {"Hf53–O155": 3.29, "O155–H191": 1.6}, "largest_move_of_a_host_atom_angstrom": {"within 5 Å": 0.99, "beyond": 0.18}, "included_correction_for_periodic_images_eV": 0.24, "near_atoms_angstrom": {"O199": [-0.01, 1.14, 0.83], "S18": [0.35, -0.22, -1.5], "H191": [0.93, 1.2, 1.11], "O137": [1.8, -1.62, 1.32], "Hf53": [-1.1, 1.2, 2.44], "H192": [1.83, -2.29, 0.63], "S7": [-2.82, -0.21, -1.44], "S21": [-1.22, 2.54, -1.46], "O124": [-2.36, -0.41, 2.24], "O155": [2.17, 1.31, 2.12], "O157": [0.06, -0.87, 3.22], "Mo17": [-1.24, -1.13, -3.0], "Mo32": [0.34, 1.61, -3.02], "S33": [1.92, 2.54, -1.48], "S39": [-1.22, -2.95, -1.44], "Hf70": [3.36, -0.2, 1.59], "Mo29": [1.93, -1.12, -3.03], "S30": [3.49, -0.21, -1.47], "O183": [-2.3, 2.56, 1.67], "O120": [0.06, 2.81, 3.43], "O110": [-1.48, 1.05, 4.51], "Hf59": [2.22, 2.83, 3.41]}}, "change of HSE06's formation energy in a cell of twice the area, eV": 0.0, "higher_forms_without_the_electronic_search": {"HSE06": [{"eV_higher": 0.16, "net_spin_moment_mu_B": 0, "new_bonds_angstrom": {"Hf53–O199": 2.0, "H191–O199": 0.96}, "broken_bonds_angstrom": {"O155–H191": 3.74}}], "r²SCAN": [{"eV_higher": 0.12, "net_spin_moment_mu_B": 0, "new_bonds_angstrom": {"Hf53–O199": 2.0, "H191–O199": 0.97}, "broken_bonds_angstrom": {"O155–H191": 3.72}}, {"eV_higher": 0.88, "net_spin_moment_mu_B": 0, "new_bonds_angstrom": {"S18–O199": 1.64, "Hf53–O199": 2.08}}]}}], "to_add_to_HSE06's_formation_energies_eV": {"with O from amorphous HfO₂ that is in equilibrium with the element Hf": 5.25}, "charges_tried_and_not_held": {"HSE06": {"+1": "a hole lay in the stack's own filled states, wholly or in part"}, "HISS": {"−1": "the charge or a change of bonds went elsewhere in the stack"}}, "agreement_of_the_functionals": {"values_of_U_of_one_sign": "1 of 1", "formation_energies_of_one_sign": "3 of 3"}, "run_times": ["r²SCAN relaxation in our DFT code (198 atoms): 98 s on 16 vCPUs (AMD EPYC).", "search of the defect's forms with the learned potential PET-MAD, 2 runs (199 atoms): 251 to 412 s each on 16 vCPUs (AMD EPYC, Intel Xeon).", "r²SCAN single point with a search for lower states in our DFT code (198 atoms): 454 s on 16 vCPUs (AMD EPYC).", "r²SCAN rough single points on the proposed forms in our DFT code, 6 runs (199 atoms): 157 to 219 s each on 16 vCPUs (AMD EPYC 9755, Intel Xeon 6975P-C).", "r²SCAN relaxation in our DFT code, 27 runs (198 to 199 atoms): 13 to 44 s each on one H100.", "relaxations with a learned potential, and not DFT, 5 runs (199 atoms): 3 to 10 s each on one shared H100.", "r²SCAN single point with a search for lower states in our DFT code, 4 runs (199 atoms): 20 to 31 s each on one H100.", "HSE06 relaxation in our DFT code (198 atoms): 648 s on 16 vCPUs (AMD EPYC).", "HSE06 single point with a search for lower states in our DFT code (198 atoms): 58 s on one H200.", "HSE06 relaxation in our DFT code, 9 runs (199 to 397 atoms): 20 to 155 s each on one H100.", "HSE06 single point with a search for lower states in our DFT code, 4 runs (199 atoms): 57 to 75 s each on one H100.", "HISS single point with a search for lower states in our DFT code, 4 runs (198 to 199 atoms): 81 to 130 s each on one H100.", "TASK single point with a search for lower states in our DFT code, 3 runs (199 atoms): 23 to 26 s each on one H100.", "TASK single point with a search for lower states in our DFT code (198 atoms): 451 s on 16 vCPUs (AMD EPYC).", "HSE06 relaxation in our DFT code (396 atoms): 50 s on one H200."]}